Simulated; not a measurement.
{"formula": "Ti2AlN", "space_group": "P6_3/mmc", "property": "sound speeds, the Debye temperature, and rough estimates of the thermal conductivity", "method": {"name": "Christoffel's equation for sound, starting from the crystal as relaxed in r²SCAN", "program": "dft", "run_in": "r²SCAN", "by_quantity": ["Debye temperature, longitudinal speed of sound, transverse speed of sound: r²SCAN, from the elastic constants"], "in_general": "The elastic constants, from strained cells in the ground state's own method, give the speeds and the Debye temperature. Cahill's model gives the conductivity of a glass, and Slack's formula a rough one for the crystal, with no scattering calculated and the anharmonicity guessed from Poisson's ratio. In our test on 51 measured crystals, with r²SCAN's elastic constants, Slack's was typically off by a factor of 2.6, either way. The ground state's own program gives the stresses. Our own scripts fit the elastic constants to them, and apply the published formulas."}, "values": {"longitudinal_sound_speed_of_a_polycrystal_in_km/s": 8.86, "shear_sound_speed_of_a_polycrystal_in_km/s": 5.47, "Debye_mean_of_the_sound_speeds_in_km/s": 6.03, "highest_sound_speed_in_any_direction_in_km/s": 8.97, "lowest_sound_speed_in_any_direction_in_km/s": 5.16, "acoustic_impedance_of_a_polycrystal_in_MRayl": 38.5, "Debye_temperature_from_the_elastic_constants_in_K": 762, "least_lattice_thermal_conductivity_at_300_K_by_Cahill's_model_in_W/(m_K)": 1.43, "lattice_thermal_conductivity_at_300_K_by_Slack's_formula_in_W/(m_K)": null}, "structure": {"cell": {"a": 2.976, "c": 13.622}, "sites": [["Ti", "4f", "1/3", "2/3", 0.5856], ["Al", "2c", "1/3", "2/3", 0.25], ["N", "2a", 0, 0, 0]], "relaxed_in": "r²SCAN", "starting_structure": "a calculated one from the Materials Project"}, "notes_on_the_results": {"notes": ["Sound, from the elastic constants by the DFT code's r²SCAN: in a polycrystal 8.86 km/s lengthwise and 5.47 in shear, from a bulk modulus of 168 GPa, a shear modulus of 130 GPa and a density of 4.34 g/cm³. Its acoustic impedance is 38.5 MRayl.", "The three waves' speeds in km/s are 8.83, 5.63 and 5.54 along a; 8.47, 5.63 and 5.63 along c. Over all directions they range from 5.16 to 8.97.", "Debye temperature: 762 K, from a mean speed of 6.03 km/s, which is over the single crystal's directions and weights the slowest waves most.", "Cahill's model gives 1.43 W/(m K) at 300 K for the conductivity that its lattice would have as a glass, which is roughly the least that it could have.", "In r²SCAN it is a metal, whose electrons carry and scatter heat, so Slack's estimate is left out."]}, "run_times": {"this_calculation": ["r²SCAN relaxation in a fixed cell for the elastic constants, 4 runs (8 atoms, 2,645 k-points): from 7 s (2 steps) to 52 s (5 steps) on 16 vCPUs, summing to 2.0 min."]}}